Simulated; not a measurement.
{"formula": "MgNiMoO(PO4)2", "space_group": "Pnma", "property": "refractive index and optical absorption", "method": {"name": "r²SCAN+U by independent particles, moved to HSE06's gap, without excitons, local fields, phonons or spin–orbit coupling", "program": "dft", "known_error": "We have no test on magnets, and in our tests on 54 other crystals with direct gaps over 1.2 eV, it missed the refractive index measured below the gap by 3% on average."}, "notes": ["In a magnet one shift for all transitions is crude, and those within an ion's own shell, which colour many such crystals, are missing.", "The onsets share the error of HSE06's gap. In our tests on 44 magnetic insulators of 3d metals, HSE06 missed the measured gap, mostly an edge of absorption, by 0.7 eV on average, and was usually too wide.", "The remaining notes are on the crystal's structure and ground state.", "The gap in r²SCAN+U may be too narrow, but a U on Mo or W can also open a gap in a crystal that is really a metal.", "r²SCAN+U can choose the wrong magnetic order, or give one to a crystal that really has none."], "caution": "Some of these results are doubtful; see the notes after them.", "structure": {"cell": {"a": 13.996, "b": 6.416, "c": 7.43}, "sites": [["Mg", "4c", 0.1969, 0.25, 0.0515], ["Ni", "4a", 0, 0, 0], ["Mo", "4c", 0.1185, 0.25, 0.6405], ["P", "4c", 0.3137, 0.25, 0.6315], ["P", "4c", 0.4239, 0.25, 0.15], ["O", "4c", 0.0036, 0.25, 0.4918], ["O", "4c", 0.0698, 0.25, 0.878], ["O", "4c", 0.2377, 0.25, 0.479], ["O", "4c", 0.2484, 0.25, 0.8008], ["O", "4c", 0.4707, 0.25, 0.3352], ["O", "8d", 0.13, 0.5448, 0.1256], ["O", "8d", 0.1436, 0.5659, 0.6242]], "relaxed_in": "r²SCAN+U (U = 2.4 eV on Ni and 2.7 eV on Mo)", "starting_structure": "a calculated one from the Materials Project"}, "values": {"refractive_index_at_long_wavelengths": 1.83, "electronic_permittivity": 3.37, "refractive_index_at_589_nm": 1.92, "refractive_index_at_589_nm_by_polarisation": {"along a": 1.9, "along b": 1.92, "along c": 1.94}, "birefringence_at_long_wavelengths": 0.067, "birefringence_at_589_nm": 0.037, "abbe_number": null, "onset_of_direct_absorption_at_1_per_μm_eV": 2.19, "onset_above_band_gap_eV": 0.12, "onset_of_direct_absorption_at_10_per_μm_eV": 3.91, "direct_absorption_at_589_nm_per_μm": 0.28, "efficiency_of_an_ideal_solar_cell_0.5_μm_thick_by_direct_absorption_percent": 11.0}, "ground_state": {"method": "r²SCAN+U", "program": "dft", "energy_above_hull_meV_per_atom": 67, "magnetic_order": "ferrimagnetic"}, "notes_on_the_results": {"notes": ["Every transition is moved up by 0.31 eV, which makes the least direct gap 2.07 eV, as in HSE06. That is also its band gap.", "The transition across r²SCAN+U's least direct gap, at Γ, is weak: its Kane energy 2|p|²/m is 0.03 eV, as a mean over polarisations (0.00 along a, 0.10 along b and 0.00 along c). That is summed over the 2 transitions within about 0.03 eV of the lowest. The first transition at that point whose mean Kane energy is 1 eV or more lies 3.02 eV higher.", "Some polarisation reaches 1 per μm at 2.11 eV, and at 2.52 eV all of them do, a spread of 0.41 eV. By axis, it is first reached at 2.52 eV along a, 2.11 eV along b and 2.41 eV along c. In between, the strongest absorption falls back to 1.4 per μm, at 2.46 eV.", "Up to 9 eV, the mean ε₂, smoothed by 0.1 eV, has 6 peaks, of which the lowest in energy and the most prominent are 0.33 at 2.6 eV, 1.1 at 4.0 eV, 1.6 at 5.6 eV and 2.7 at 8.0 eV.", "Light of 589 nm lies above the direct gap, so the index there is the real part of a complex one, which we haven't tested and which can change fast with the wavelength. The mean index rises by 0.0541 from 656 to 486 nm, for an Abbe number of 17.0, which doesn't count, since the crystal absorbs at or near those wavelengths.", "Sunlight (AM1.5G) offers 13.1 mA/cm² above the band gap of 2.07 eV, of which a film 500 nm thick on a mirror, with no reflection at its front, absorbs 6.8. With only the radiative loss of a perfect absorber with that gap, a film's efficiency would be 11.0%.", "HSE06 can hold up moments and open a false gap in a compound of a 4d or 5d metal that is really a metal, as many ruthenates and molybdates are."]}, "run_times": {"this_property": ["HSE06 single point with band energies, 2 runs (56 atoms, 18 k-points, bands at 6 k-points, spin-polarised): 1.8 to 2.4 min each on 32 vCPUs.", "PBEsol+U single point, 2 runs (56 atoms, 4 k-points, spin-polarised): 18 to 22 s each on 4 vCPUs (Intel Xeon).", "PBEsol+U search for the lowest filling of the orbitals (56 atoms, 4 k-points, spin-polarised, light settings): 99 s on 16 vCPUs (Intel Xeon).", "r²SCAN+U single point with independent-particle optics (56 atoms, 64 k-points, 403 bands, k·p interpolation between the k-points, spin-polarised): 5.3 min on 16 vCPUs (Intel Xeon).", "r²SCAN+U single point with independent-particle optics (56 atoms, 64 k-points, 1 k-point for the optics, 116 empty bands, spin-polarised): 3.2 min on 16 vCPUs (Intel Xeon).", "Together these used 5.0 vCPU-hours."]}}